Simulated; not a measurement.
{"formula": "Sr2MgGa", "space_group": "P4/mmm", "property": "plasma frequency and Fermi velocity", "method": {"name": "r²SCAN", "program": "The DFT code and BoltzTraP2 26.3.1", "known_error": "In our tests on 28 metals, its plasma frequencies missed the measured ones by 13% in the median and were mostly too high, most of all in the magnets Fe and FeSn, at 1.7 and 2.6 times the measured."}, "notes": ["BoltzTraP2 interpolated the bands from 936 irreducible k-points. The sums over the Fermi surface are at 300 K, without spin–orbit coupling. The plasma frequency is Drude's, unscreened. All electrons are taken to have one mean free path λ, which isn't calculated. Correlations that make electrons heavier are left out."], "caution": "The crystal's structure or ground state is in some doubt; see the notes after the results.", "values": {"plasma_frequency_eV": 4.34, "rms_fermi_velocity_1e5_m_per_s": 6.0, "resistivity_times_mean_free_path_1e-16_ohm_m2": 17.4, "lowest_plasma_frequency_eV": 3.69, "highest_plasma_frequency_eV": 4.63, "resistivity_times_mean_free_path_along_best_axis_1e-16_ohm_m2": 15.0, "resistivity_times_mean_free_path_along_worst_axis_1e-16_ohm_m2": 25.5}, "structure": {"cell": {"a": 3.943, "c": 8.42}, "sites": [["Sr", "2g", 0, 0, 0.2781], ["Mg", "1c", 0.5, 0.5, 0], ["Ga", "1d", 0.5, 0.5, 0.5]], "relaxed_in": "r²SCAN", "starting_structure": "a calculated one from the Alexandria database"}, "ground_state": {"method": "r²SCAN", "program": "dft", "energy_above_hull_meV_per_atom": 70, "magnetic_order": "none"}, "notes_on_the_results": {"notes": ["The plasma frequency is 4.63 eV in the ab plane and 3.69 along c, with a root mean square of 4.34. On their own k-mesh, these sums have 0.65 states per eV and atom at the Fermi level.", "The resistivity times λ is 15.0 × 10⁻¹⁶ Ω m² in the ab plane and 25.5 along c, with a harmonic mean of 17.4.", "The remaining notes are on the crystal's structure and ground state.", "Learned potentials relaxed some other structures of this formula and put them higher, and DFT didn't calculate them, so one may still be lower."]}, "run_times": {"this_property": ["r²SCAN single point with band energies, 6 runs (4 atoms, 384 k-points): from 10 s (bands at 72 k-points) to 17 s (bands at 320 k-points) on 4 vCPUs, summing to 84 s.", "r²SCAN single point with band energies (4 atoms, 384 k-points, bands at 936 k-points): 9 s on 16 vCPUs (AMD EPYC).", "BoltzTraP2, band interpolation and Boltzmann transport, 4 runs (4 atoms, 5 bands): from 5 s (72 irreducible k-points) to 11 s (936 irreducible k-points) on 4 vCPUs (AMD EPYC), summing to 32 s.", "Together these used 10 vCPU-minutes."]}}